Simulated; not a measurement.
{"formula": "Zn4Se3S", "space_group": "P-43m", "property": "core-level shift in X-ray photoemission", "of": {"line": "Se 3d", "reference": "2H-NbSe₂, in space group 194"}, "method": {"name": "r²SCAN without spin–orbit coupling, with a core electron taken out of one atom in a supercell of 32 atoms, and the valence electrons relaxed (ΔSCF). Our own script subtracts the reference crystal's result", "program": "VASP 6.6.1, with our DFT code and pydefect 0.10.1 for a charged supercell's images", "known_error": "In our tests on 31 lines of mostly covalent crystals with a gap and no oxygen or halogen, it missed the measured shifts by 0.3 eV on average, usually too high, and by about 0.9 in diamond, AlN and ZnS, while in ionic oxides most shifts were about 1 eV too high."}, "notes": ["The hole leaves the supercell charged. The screening part includes a correction of +0.38 eV for its periodic images, with the electrons' permittivity of 6.2 that our DFT code gives in r²SCAN.", "Counted from the valence band's top, as the known error's measurements of such crystals are too, a shift tells as much of that top as of the atom's charge. Counted from the Fermi level, as most spectra are, the line would lie higher by up to that top's real distance from the conduction band. The top is r²SCAN's, whose error differs between kinds of state, so a small shift between two crystals with unlike tops may be the functional's.", "A positive shift is a higher binding energy than the reference's. The initial-state part is from the level's depth in the ground state, and the screening part is positive where the hole is screened less well than in the reference. Satellites, vibrations and surfaces are left out.", "The level's depth is from the crystal's own cell, and the screening part from two runs of the supercell with the same settings, with the hole and without. There the hole's atom is a species of its own, and the others may have softer PAW files.", "The reference was calculated at its measured structure.", "The remaining notes are on the crystal's structure and ground state.", "The gap in r²SCAN is typically 20 to 30% too narrow, by our tests."], "values": {"binding_energy_from_the_valence_band_top_eV": 53.39, "binding_energy_shift_eV": 0.29, "initial_state_part_eV": -0.53, "screening_part_eV": 0.82, "counted_from": "the valence band's top", "reference_counted_from": "the Fermi level"}, "structure": {"cell": {"a": 5.597}, "sites": [["Zn", "4e", 0.2436, 0.2436, 0.2436], ["Se", "3c", 0, 0.5, 0.5], ["S", "1a", 0, 0, 0]], "relaxed_in": "r²SCAN", "starting_structure": "an ordered model of a disordered alloy, made by putting other elements into a structure from the Materials Project or the Crystallography Open Database and relaxing it with the learned potential PET-OMat"}, "ground_state": {"method": "r²SCAN", "program": "our DFT code", "energy_above_hull_meV_per_atom": 7, "magnetic_order": "none"}, "run_times": {"this_property": ["Our DFT code, r²SCAN DFPT permittivity and Born charges with their ground state (8 atoms, 108 k-points, 108-point k-mesh for the density and further k-points of its own for the field's response): 41 s on 4 vCPUs (AMD EPYC).", "pydefect, image-charge correction: 2 s on 4 vCPUs (Intel Xeon).", "Its runs, timed or not, include those on its reference."]}}